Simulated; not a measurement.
{"formula": "GaAsO4", "space_group": "C222_1", "property": "large polarons", "method": {"name": "r²SCAN, by Fröhlich's model and Feynman's solution of it, from the band masses, the Born charges and the vibrations at Γ", "program": "dft", "known_error": "In our tests on six simple semiconductors and halides, the electrons' coupling lay within 20% of the value that follows from measurements in five (listed by Devreese, arXiv:cond-mat/0004497) and was half of it in CuCl (whose measured phonon we took from memory), and holes, edges of d or f bands and compounds of Pb, Bi or Po weren't tested."}, "notes": ["Spin–orbit coupling is left out. Where an edge is made of the levels of As, other than s levels, it can change that carrier's mass severalfold, and the other values change with the mass.", "Masses are in electron masses, at the polar phonons' energy from each band edge, and α is the Fröhlich coupling. The model leaves out short-range forces, which can trap a carrier whatever its α.", "Here k is in the reciprocal vectors of the cell that is given.", "The remaining notes are on the crystal's structure and ground state.", "A real form can lie above another if it is made at high pressure or temperature. DFT can also misrank two forms, as r²SCAN puts rutile above anatase, and hcp Co above bcc.", "The gap in r²SCAN is typically 20 to 30% too narrow, by our tests."], "caution": "The crystal's structure or ground state is in some doubt; see the notes after the results.", "structure": {"cell": {"a": 7.045, "b": 7.067, "c": 7.144}, "sites": [["Ga", "4a", 0.1755, 0, 0], ["As", "4b", 0, 0.3291, 0.25], ["O", "8c", 0.0215, 0.2025, 0.0515], ["O", "8c", 0.1922, 0.4671, 0.282]], "relaxed_in": "r²SCAN", "starting_structure": "a calculated one from the Materials Project"}, "values": {"electron_frohlich_coupling": 1.81, "electron_polaron_binding_meV": 119, "electron_polaron_mass_m_e": 0.65, "hole_frohlich_coupling": 5.25, "hole_polaron_binding_meV": 365, "hole_polaron_mass_m_e": 19, "mean_longitudinal_polar_phonon_meV": 64}, "ground_state": {"method": "r²SCAN", "program": "dft", "energy_above_hull_meV_per_atom": 13, "magnetic_order": "none"}, "notes_on_the_results": {"notes": ["ε∞ is 2.75 and ε₀ is 5.30, and 1/ε∞ − 1/ε₀, as a mean over directions, is 0.174. The longitudinal polar modes that screen most lie between 30 and 119 meV. One mean stands for them only roughly.", "Electrons, at Γ: the conductivity mass is 0.46, and α uses ⟨√m⟩² = 0.46. Summed over the polar modes, α is 1.81, and with a mean phonon of 64 meV the length √(ħ/2mω) is 11.3 Å. The polaron is bound by 119 meV, and its mass is 0.65.", "Holes, at Γ: the conductivity mass is 3.8, and α uses ⟨√m⟩² = 3.9. Summed over the polar modes, α is 5.25, and with a mean phonon of 64 meV the length √(ħ/2mω) is 3.9 Å. The polaron is bound by 365 meV, and its mass is 19. So heavy a carrier, with so short a length, may really be a small polaron, which this model doesn't describe. Another valley at a point near k = (0, 0.99, 0.5), 0.05 eV further from the gap, is left out.", "The remaining notes are on the crystal's structure and ground state.", "The crystal lies 13 meV per atom above another structure of this formula, a measured one (COD 1518033) in space group P3_121."]}, "run_times": {"this_property": ["r²SCAN DFPT Γ-point phonons, permittivity and Born charges with their ground state (12 atoms, 72 k-points, further k-points of its own for the field's response): 74 s on 16 vCPUs (Intel Xeon).", "r²SCAN single point with band energies, 4 runs (12 atoms, 72 k-points): from 12 s (bands at 14 k-points) to 22 s (bands at 56 k-points) on 4 vCPUs (AMD EPYC), summing to 60 s.", "Together these used 24 vCPU-minutes."]}}